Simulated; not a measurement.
{"material": "amorphous SiO₂/largely crystalline HfO₂ with an oxide layer of 50% La and 50% Zr, at 3.6×10¹⁴ cations/cm²", "family": "thinner and thicker dipole layers between amorphous silica and largely crystalline hafnia", "design": {"dopant": "La", "codopant": "Zr", "share": 50, "cations": 4}, "added_cations_1e14_per_cm2": {"La": 1.81, "Zr": 1.81}, "method": "Learned potentials made this structure. NEP89 quenched the two films, and PET-MAD relaxed them, and then, with every mass set to 25 u, melted the middle of the stack at 5000 K, held it at 3200 K for 4.5 ps, cooled it to 1400 K in 9 ps and then to 100 K, and relaxed it. r²SCAN at 500 eV (PAW, Γ point, dipole correction) then relaxed it for up to 12 steps, towards 0.12 eV/Å. Atoms tagged 0 stayed where the potentials put them, and those tagged 2 moved as one body. The undoped stacks' and crystalline oxides' values were calculated beforehand in the DFT code, with the same PAW files. A threshold shift is the vacuum step of a blank, which is the same stack with a layer of HfO₂, less this stack's. The blank's layer has as many cations as this one. What HSE06 adds to the blank is taken from a blank with eight. No cell was tested for whether bonds still join the silica to the hafnia.", "check_against_measurements": "At this dose the method failed its check. With La, Al and Y, mean shifts from the blank were 0.165 V off, where predicting no shift gives 0.166, though the three came out in the measured order. From the stack with no layer, which wasn't the check's zero, they were 0.05 V off. The measured values were interpolated or scaled from other doses, and the other elements and quantities are unchecked at this one. Measured with La alone, in other stacks: −55 mV for each 10¹⁴/cm² (Suarez-Segovia et al., IEEE Electron Device Letters), and −0.35 V from a cap of unknown dose (Sato et al., VLSI Symposium 2008). No measured shift was compared for Zr.", "limits": "There is no silicon channel, gate metal or fixed charge, and the layer was put at the interface by hand. The potentials have no explicit long-range electrostatics. PET-MAD's energies favour large dipoles more than r²SCAN's do, so it probably exaggerates differences between layers. The slab's free faces can set its gap. The melt's height is fixed by an assumed volume for each oxide, which the added thickness mostly repeats.", "note": "This is one small glass. Its step scatters from glass to glass by 0.6 to 1.2 V, depending on the layer, so only the mean of many is a prediction. A state's shares are as the DFT code divides it among the atoms, and another division would give other shares.", "zero_of_the_shifts": "The blank only adds HfO₂ to HfO₂, which should shift nothing, yet its vacuum step lies 0.21 ± 0.05 V from that of the stack with no layer, for an unknown cause. So the zero of these shifts is unsure by about that much, and those from the blank were mostly more negative than the measured ones.", "threshold_shift_of_all_cells_V": {"mean": -0.257, "standard_error": 0.071, "cells": 127, "mean_from_the_stack_with_no_layer": -0.046}, "r2SCAN": {"vacuum_step_hafnia_less_silica_eV": -0.773, "slab_gap_eV": 4.395, "highest_filled_state_shares": {"Si": 0.0, "O": 0.94, "Hf": 0.06, "La": 0.0, "Zr": 0.0}, "lowest_empty_state_shares": {"Si": 0.0, "O": 0.4, "Hf": 0.59, "La": 0.01, "Zr": 0.01}, "threshold_shift_V": -0.379, "largest_force_left_eV_per_angstrom": 0.085, "dopants": {"La": {"effective_coordination_number": 6.32, "oxygen_bond_angstrom": 2.489, "share_of_its_oxygens_on_Si": 0.36, "share_of_its_oxygens_on_Hf": 0.79}, "Zr": {"effective_coordination_number": 5.04, "oxygen_bond_angstrom": 2.042, "share_of_its_oxygens_on_Si": 0.45, "share_of_its_oxygens_on_Hf": 0.55}}, "Si_O_Si_bridges": 44, "oxygens_on_one_Si": 8, "O_O_bonds": 0}, "structure_from_the_learned_potentials": {"cell_angstrom": [10.5, 10.5, 28.0], "elements": "Si O O O O Si O Si O O O O O O O O Si O O O O Si Si O Si Si Si Si O O O O O O O O O Si O O O Si Si O O O Si O Si Si Si Si O O Si O O O O O O O Si Si O O Si Si O Si O O Hf O O O Hf O O Hf O Hf Hf Hf O O O Hf Hf Hf O O O O O O O O O O O Hf O Hf Hf O O O Hf Hf O Hf O Hf O O O O O Hf Hf O O O O O Hf O O O O Hf Hf O Hf O O O O O O O Hf Hf La Zr O O O O Zr O O La O", "tags": "11111001100110100000000001110111011111111100100110011011011010110000000121211111112121121212121212212222112111111121222221222111221221112222122211111111111", "positions_angstrom": [[1.318, 9.584, 11.376], [8.418, 3.584, 10.348], [8.774, 7.925, 17.073], [1.367, 8.044, 10.929], [4.085, 10.462, 10.406], [8.188, 0.898, 6.828], [1.486, 5.811, 5.179], [3.965, 0.137, 11.993], [7.44, 5.54, 12.066], [5.612, 6.841, 7.176], [10.018, 4.666, 8.439], [6.024, 3.491, 11.445], [7.085, 4.302, 14.479], [2.063, 1.444, 7.799], [8.753, 9.077, 10.365], [3.98, 1.221, 5.851], [5.26, 0.381, 6.421], [0.76, 6.857, 7.495], [5.217, 0.581, 8.022], [10.128, 4.132, 5.932], [8.543, 2.496, 7.155], [6.962, 6.324, 7.974], [1.515, 7.2, 6.088], [6.756, 0.891, 6.016], [4.861, 9.972, 9.13], [1.375, 6.466, 11.187], [9.462, 2.344, 10.598], [6.537, 10.456, 13.6], [9.312, 0.175, 5.854], [1.053, 4.056, 13.791], [4.616, 3.565, 13.802], [2.44, 6.024, 12.386], [3.102, 7.544, 6.302], [8.449, 6.598, 14.364], [2.574, 9.887, 12.368], [1.379, 1.452, 13.748], [6.26, 9.408, 9.733], [0.34, 2.644, 13.434], [1.518, 10.438, 10.032], [10.37, 1.77, 9.327], [6.716, 5.447, 9.441], [5.368, 2.661, 12.704], [1.259, 4.335, 5.893], [4.125, 8.691, 8.437], [1.556, 5.708, 9.782], [7.865, 5.227, 7.109], [2.407, 1.551, 6.169], [5.817, 6.442, 14.151], [7.259, 5.722, 13.696], [0.943, 5.465, 8.316], [9.067, 4.085, 7.188], [7.727, 9.154, 9.12], [4.152, 1.71, 12.184], [0.387, 9.993, 7.718], [8.863, 10.109, 11.605], [6.549, 9.808, 15.078], [1.448, 0.438, 5.473], [8.539, 1.096, 11.069], [0.982, 6.524, 14.628], [7.754, 7.709, 8.407], [10.409, 2.722, 11.862], [8.077, 10.421, 8.173], [7.142, 4.542, 10.791], [1.14, 5.585, 13.347], [0.643, 8.482, 5.536], [5.111, 9.277, 6.097], [0.287, 9.986, 6.095], [4.492, 8.036, 6.98], [2.027, 2.975, 5.435], [0.948, 0.635, 8.72], [1.867, 4.512, 7.396], [0.095, 5.965, 12.098], [8.451, 9.76, 21.282], [0.752, 9.758, 18.778], [4.571, 9.753, 22.768], [6.038, 2.833, 18.961], [0.41, 0.457, 15.179], [7.774, 9.837, 12.757], [5.091, 9.877, 12.943], [2.224, 6.284, 17.295], [6.032, 6.252, 19.012], [4.883, 8.025, 18.712], [0.617, 0.999, 22.379], [2.325, 9.878, 17.491], [7.336, 1.011, 20.999], [8.69, 9.771, 19.05], [6.196, 7.909, 17.007], [5.868, 1.006, 22.393], [7.474, 6.287, 17.586], [3.208, 6.244, 21.288], [3.514, 8.203, 17.188], [1.762, 9.746, 22.807], [0.872, 7.82, 16.969], [4.571, 6.248, 22.77], [3.468, 6.199, 18.928], [1.763, 6.244, 22.807], [3.862, 3.996, 16.964], [7.016, 6.26, 22.821], [1.766, 2.745, 22.806], [1.259, 4.486, 17.162], [4.621, 4.504, 20.805], [0.619, 7.997, 22.384], [4.617, 1.001, 20.807], [0.618, 4.496, 22.382], [2.313, 2.747, 17.607], [2.103, 9.833, 15.486], [4.574, 2.756, 22.762], [6.248, 4.767, 16.928], [10.013, 1.032, 18.637], [10.134, 8.006, 18.703], [9.856, 9.358, 14.7], [5.089, 1.097, 18.696], [9.693, 2.236, 14.549], [10.195, 4.488, 18.674], [9.864, 1.011, 20.795], [3.5, 2.827, 19.213], [9.868, 8.005, 20.8], [4.621, 7.996, 20.81], [9.821, 9.76, 22.753], [5.868, 4.506, 22.395], [8.454, 6.26, 21.288], [8.941, 4.848, 17.095], [7.339, 8.008, 21.002], [7.017, 2.757, 22.815], [7.014, 9.758, 22.812], [8.715, 6.333, 19.188], [4.979, 4.431, 18.695], [3.534, 9.692, 19.211], [2.09, 0.996, 20.991], [9.822, 6.254, 22.761], [8.835, 2.714, 18.935], [8.452, 2.761, 21.284], [3.207, 9.747, 21.29], [6.045, 9.734, 18.782], [7.384, 9.816, 17.204], [1.019, 1.189, 17.02], [9.866, 4.508, 20.799], [2.094, 7.995, 20.998], [7.338, 4.513, 21.004], [2.09, 4.496, 20.993], [0.818, 2.733, 18.979], [9.824, 2.756, 22.755], [5.87, 8.004, 22.397], [3.206, 2.748, 21.284], [4.438, 8.277, 14.996], [9.911, 7.571, 15.316], [0.747, 6.275, 18.908], [3.562, 1.031, 17.343], [6.426, 1.588, 13.443], [9.06, 0.598, 16.805], [4.962, 4.805, 15.276], [3.539, 6.203, 15.605], [10.413, 9.963, 12.095], [7.918, 2.831, 16.27], [6.447, 1.075, 17.106]]}, "structure_after_r2SCAN": {"cell_angstrom": [10.5, 10.5, 28.0], "elements": "Si O O O O Si O Si O O O O O O O O Si O O O O Si Si O Si Si Si Si O O O O O O O O O Si O O O Si Si O O O Si O Si Si Si Si O O Si O O O O O O O Si Si O O Si Si O Si O O Hf O O O Hf O O Hf O Hf Hf Hf O O O Hf Hf Hf O O O O O O O O O O O Hf O Hf Hf O O O Hf Hf O Hf O Hf O O O O O Hf Hf O O O O O Hf O O O O Hf Hf O Hf O O O O O O O Hf Hf La Zr O O O O Zr O O La O", "tags": "11111001100110100000000001110111011111111100100110011011011010110000000121211111112121121212121212212222112111111121222221222111221221112222122211111111111", "positions_angstrom": [[1.401, 9.605, 11.335], [8.348, 3.568, 10.18], [8.904, 8.205, 16.847], [1.517, 8.091, 10.814], [4.09, 10.55, 10.36], [8.188, 0.898, 6.828], [1.486, 5.811, 5.179], [3.984, 0.244, 11.938], [7.561, 5.61, 11.88], [5.612, 6.841, 7.176], [10.018, 4.666, 8.439], [5.988, 3.6, 11.335], [7.161, 4.46, 14.271], [2.063, 1.444, 7.799], [8.784, 9.094, 10.322], [3.98, 1.221, 5.851], [5.26, 0.381, 6.421], [0.76, 6.857, 7.495], [5.217, 0.581, 8.022], [10.128, 4.132, 5.932], [8.543, 2.496, 7.155], [6.962, 6.324, 7.974], [1.515, 7.2, 6.088], [6.756, 0.891, 6.016], [4.861, 9.972, 9.13], [1.481, 6.526, 11.129], [9.467, 2.413, 10.488], [6.616, 10.624, 13.452], [9.312, 0.175, 5.854], [1.159, 4.149, 13.68], [4.646, 3.689, 13.698], [2.565, 6.078, 12.299], [3.102, 7.544, 6.302], [8.574, 6.744, 14.146], [2.648, 9.913, 12.336], [1.376, 1.548, 13.443], [6.26, 9.407, 9.737], [0.384, 2.795, 13.23], [1.57, 10.51, 10.026], [10.366, 1.786, 9.247], [6.661, 5.469, 9.379], [5.365, 2.775, 12.599], [1.259, 4.335, 5.893], [4.125, 8.691, 8.437], [1.596, 5.704, 9.757], [7.865, 5.227, 7.109], [2.407, 1.551, 6.169], [5.949, 6.623, 13.9], [7.376, 5.872, 13.491], [0.943, 5.465, 8.316], [9.067, 4.085, 7.188], [7.723, 9.153, 9.113], [4.134, 1.818, 12.122], [0.387, 9.993, 7.718], [8.941, 10.142, 11.538], [6.634, 10.044, 14.947], [1.448, 0.438, 5.473], [8.636, 1.142, 11.044], [1.139, 6.621, 14.57], [7.754, 7.709, 8.407], [10.417, 2.964, 11.679], [8.077, 10.421, 8.173], [7.145, 4.575, 10.685], [1.273, 5.686, 13.286], [0.643, 8.482, 5.536], [5.111, 9.277, 6.097], [0.287, 9.986, 6.095], [4.492, 8.036, 6.98], [2.027, 2.975, 5.435], [0.948, 0.635, 8.72], [1.867, 4.512, 7.396], [0.204, 6.115, 12.077], [8.646, 10.05, 21.027], [0.937, 10.042, 18.532], [4.765, 10.043, 22.514], [6.238, 3.121, 18.723], [0.497, 0.632, 14.99], [7.835, 9.91, 12.676], [5.18, 10.019, 12.817], [2.368, 6.591, 17.064], [6.219, 6.531, 18.809], [5.05, 8.292, 18.47], [0.811, 1.289, 22.124], [2.508, 10.184, 17.257], [7.531, 1.301, 20.744], [8.876, 10.055, 18.814], [6.339, 8.154, 16.78], [6.063, 1.296, 22.138], [7.631, 6.565, 17.375], [3.403, 6.534, 21.033], [3.648, 8.473, 16.962], [1.956, 10.036, 22.552], [0.991, 8.087, 16.732], [4.765, 6.538, 22.515], [3.658, 6.475, 18.671], [1.958, 6.534, 22.552], [4.068, 4.203, 16.719], [7.21, 6.55, 22.566], [1.96, 3.035, 22.551], [1.464, 4.766, 16.949], [4.815, 4.794, 20.55], [0.813, 8.287, 22.129], [4.811, 1.291, 20.552], [0.812, 4.786, 22.128], [2.492, 3.015, 17.367], [2.218, 10.074, 15.272], [4.768, 3.046, 22.507], [6.426, 5.053, 16.708], [10.209, 1.308, 18.391], [10.297, 8.297, 18.461], [9.978, 9.502, 14.534], [5.274, 1.384, 18.452], [9.752, 2.413, 14.35], [10.401, 4.781, 18.421], [10.058, 1.301, 20.54], [3.696, 3.103, 18.96], [10.063, 8.295, 20.545], [4.816, 8.286, 20.555], [10.016, 10.05, 22.498], [6.062, 4.796, 22.14], [8.648, 6.55, 21.033], [9.155, 5.189, 16.836], [7.533, 8.298, 20.747], [7.211, 3.047, 22.56], [7.208, 10.048, 22.557], [8.907, 6.62, 18.944], [5.165, 4.706, 18.46], [3.726, 9.988, 18.955], [2.284, 1.286, 20.736], [10.017, 6.544, 22.506], [9.037, 3.007, 18.601], [8.646, 3.051, 21.029], [3.401, 10.037, 21.035], [6.22, 10.007, 18.537], [7.548, 10.078, 16.98], [1.191, 1.472, 16.774], [10.06, 4.798, 20.544], [2.289, 8.285, 20.743], [7.533, 4.803, 20.749], [2.285, 4.786, 20.738], [1.017, 3.008, 18.752], [10.019, 3.046, 22.5], [6.064, 8.294, 22.142], [3.401, 3.038, 21.03], [4.606, 8.458, 14.799], [10.024, 7.716, 15.132], [0.941, 6.572, 18.684], [3.756, 1.309, 17.08], [6.492, 1.736, 13.257], [9.255, 0.814, 16.563], [5.106, 4.994, 15.08], [3.708, 6.426, 15.407], [10.478, 9.937, 12.015], [8.096, 3.1, 16.119], [6.65, 1.363, 16.891]]}, "run_times": ["melt and quench of 2 cells with the learned potential PET-MAD, 64 runs (155 atoms): 3,767 to 5,596 s each on 4 vCPUs (AMD EPYC, Intel Xeon).", "r²SCAN relaxation, 128 runs (155 atoms): 109 to 782 s each on 16 vCPUs (AMD EPYC, Intel Xeon).", "HSE06 single point, 3 runs (155 atoms): 532 to 714 s each on 16 vCPUs (AMD EPYC, Intel Xeon)."]}